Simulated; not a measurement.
{"material": "amorphous Si₇₄H₂₆ at 2.272 g/cm³", "nominal_atomic_percent": {"H": 26.0, "Si": 74.0}, "how_its_cells_were_made": "Learned potentials (NEPs) cooled 6 melts of about 123 atoms (starting temperature 1900 to 2000 K) at 4.1 to 280 K/ps, at the stated density. Of several coolings of each, the amorphous one of lowest energy was annealed by the learned potential PET-MAD. The amorphous ones were 6 from NEP89. VASP, in r²SCAN+rVV10 without spin, then relaxed each glass's atoms at 0 K. Springs hindered gas molecules from forming while it was hot. The density is an input. So fast a quench leaves far more dangling bonds than a real film has, and the composition may really crystallise or unmix.", "cell": "Number 3 of 6. One cell's values scatter about the glass's.", "atoms_in_the_cell": {"H": 32, "Si": 91}, "structure": {"method": "A learned potential's quench, last relaxed in r²SCAN+rVV10 by our DFT code.", "cubic_cell_side_angstrom": 12.367, "positions_angstrom": {"H": [[5.94, 3.55, 7.98], [2.19, 2.02, 9.15], [0.07, 3.59, 10.65], [4.49, 10.13, 7.91], [1.15, 0.08, 8.62], [1.96, 2.45, 4.03], [2.95, 0.49, 2.12], [12.0, 3.33, 5.02], [1.68, 3.66, 6.11], [12.07, 5.09, 6.38], [3.27, 0.12, 4.29], [1.28, 1.91, 11.86], [2.36, 0.09, 12.34], [11.9, 1.29, 10.28], [1.3, 1.43, 6.11], [2.44, 2.88, 1.37], [1.53, 4.45, 9.21], [4.18, 4.57, 7.95], [0.92, 12.02, 10.88], [1.88, 4.59, 12.13], [2.94, 7.41, 4.89], [3.01, 7.05, 2.69], [9.95, 3.55, 11.0], [0.79, 12.31, 1.31], [10.16, 3.81, 3.48], [2.25, 8.06, 7.21], [0.73, 1.74, 2.56], [3.59, 4.98, 10.48], [3.3, 0.87, 6.42], [3.65, 9.28, 3.6], [11.96, 3.63, 7.79], [4.8, 6.13, 11.8]], "Si": [[4.19, 4.42, 4.39], [5.73, 12.28, 2.28], [11.06, 8.25, 0.37], [2.28, 10.36, 6.11], [5.09, 6.86, 0.7], [8.2, 7.01, 10.6], [10.44, 11.81, 9.24], [5.65, 11.26, 5.82], [10.21, 10.93, 5.65], [6.95, 0.11, 9.78], [10.09, 8.14, 9.8], [3.45, 1.84, 9.93], [6.63, 8.27, 9.53], [7.78, 10.09, 0.41], [10.4, 8.7, 4.6], [8.84, 1.22, 0.43], [1.12, 11.36, 4.37], [10.19, 4.73, 0.73], [9.49, 6.49, 4.47], [1.29, 5.92, 9.05], [9.67, 11.43, 0.34], [5.95, 2.29, 7.19], [3.78, 9.51, 9.08], [11.55, 6.13, 11.87], [7.34, 5.51, 7.27], [12.3, 11.94, 7.91], [12.32, 2.27, 11.32], [4.16, 9.05, 0.51], [3.59, 0.19, 11.54], [5.34, 2.46, 4.96], [7.68, 4.97, 9.53], [11.63, 1.5, 2.57], [10.63, 5.13, 2.96], [5.67, 5.71, 5.67], [9.07, 10.75, 7.69], [0.11, 0.56, 5.8], [9.38, 8.48, 7.65], [11.15, 2.13, 4.75], [7.17, 6.46, 3.93], [0.78, 10.59, 11.24], [10.86, 11.65, 2.33], [10.76, 2.49, 0.67], [4.74, 0.33, 4.26], [5.0, 0.76, 8.63], [7.86, 4.69, 0.5], [8.99, 8.34, 1.37], [0.52, 5.35, 3.64], [7.39, 2.75, 3.89], [3.83, 3.22, 0.94], [4.15, 3.75, 11.08], [9.37, 3.38, 9.64], [9.42, 5.05, 6.36], [11.97, 9.91, 3.43], [1.48, 6.0, 12.36], [1.55, 9.23, 9.58], [3.78, 11.96, 7.06], [6.84, 10.33, 10.64], [4.56, 10.45, 11.03], [8.15, 1.61, 6.98], [11.43, 6.25, 9.54], [6.54, 8.67, 3.6], [7.8, 0.91, 2.54], [2.01, 9.92, 0.8], [1.66, 6.69, 2.19], [1.96, 3.8, 4.66], [8.6, 9.54, 3.37], [6.98, 4.56, 2.58], [6.49, 3.81, 11.12], [0.55, 9.72, 7.52], [6.9, 1.58, 11.56], [10.77, 4.45, 8.18], [11.44, 8.16, 6.58], [10.85, 10.1, 11.12], [7.85, 11.87, 6.12], [9.0, 11.76, 3.75], [7.43, 6.93, 0.44], [2.42, 7.23, 10.56], [3.55, 8.76, 5.01], [0.45, 8.58, 1.81], [5.86, 10.02, 1.8], [4.25, 5.99, 7.48], [7.17, 7.88, 7.29], [4.5, 7.34, 9.4], [9.1, 2.95, 5.41], [1.91, 11.81, 2.16], [4.75, 4.95, 2.17], [5.06, 1.26, 0.59], [0.26, 6.3, 5.74], [5.74, 8.96, 5.71], [2.1, 6.59, 7.03], [8.93, 1.18, 9.08]]}}, "density": {"method": "It's an input.", "g_per_cm3": 2.27}, "pressure": {"method": "The static pressure at that density, in r²SCAN+rVV10 by our DFT code.", "known_error": "It was within 1.5 GPa of VASP's in 19 films. It depends on the quench, and isn't a prediction of a deposited film's stress.", "gpa": 5.6}, "thermal_conductivity": {"method": "Calculated by the harmonic theory of Allen and Feldman, in r²SCAN+rVV10 without spin, by our plane-wave PAW DFT code. That relaxed the cell's atoms again at its volume, to 0.003 eV/Å, and found its force constants by perturbation theory, at 500 eV and the k-point (¼, ¼, ¼). They were interpolated to 4×4×4 wavevectors. The long-ranged forces of the Born charges are left out in this cell, where the filled and empty levels at that k-point, which may be a defect's, lie within 0.5 eV, and the levels there are smeared by 0.05 eV. A mode's diffusivity sums its couplings to the others by the heat flux, and we gave that sum's delta function a Gaussian's standard deviation of 1.2 meV, which is four spacings of the lower half of the modes. The modes have Bose–Einstein statistics, and the structure is frozen at every temperature. Anharmonicity, the long free paths of sound waves, any electrons' heat and a film's interfaces are left out.", "known_error": "It failed its check, and can read far too low. For 17 films of silicon nitride, silicon and carbon at room temperature, it gave a median 0.7 of the measured value, and 0.4 to 1.0 for eight in ten. It told them apart no better than one constant does. Hydrogenated silicon came out at a third of the measured value, and a bulk diamond-like carbon at under a tenth. Three carbon films read 0.8 to 1.5 at room temperature, and 0.4 to 0.9 at 100 K.", "cautions": ["Some of these results are doubtful; see the notes after them."], "at_300_k_w_per_m_k": 0.568, "along_x_y_and_z_at_300_k_w_per_m_k": [0.521, 0.58, 0.602], "by_temperature_w_per_m_k": {"100 K": 0.346, "150 K": 0.445, "200 K": 0.505, "250 K": 0.543, "300 K": 0.568, "400 K": 0.596, "500 K": 0.611, "600 K": 0.619}, "notes_on_the_results": {"cautions": ["In this cell, halving or doubling the Gaussian changes the value at 100 K by 12%."]}}, "run_times": ["r²SCAN+rVV10 relaxation, perturbation theory and Allen–Feldman sums in our DFT code (123 atoms): 1,522 s on 16 vCPUs (AMD EPYC)."]}